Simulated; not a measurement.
{"formula": "SrAgScTe3", "space_group": "Cmcm", "property": "electric field gradients and quadrupole couplings", "method": {"name": "r²SCAN+rVV10", "program": "dft", "known_error": "In our tests on 74 crystals, 83 quadrupole couplings of various elements lay typically 10% from the measured ones, and within 25% four times in five, though small ones can be far off."}, "notes": ["The gradients are for atoms at rest. Vzz is the tensor's principal value of largest size. A coupling is the size of eQVzz/h, for the isotope's tabulated quadrupole moment Q (Stone, IAEA, INDC(NDS)-0833, 2021). A site's number counts its element's sites in the structure's order.", "Spin–orbit coupling is left out, which can move the gradients at and beside Te. In our tests it moved some heavy elements' by next to nothing, and Bi's in Bi₂Se₃ by over half.", "The remaining notes are on the crystal's structure and ground state.", "r²SCAN+rVV10 puts Cu's and Ag's filled d levels too high, so such a compound's gap is typically 0.6 to 1.1 eV too narrow, and can close.", "With spin–orbit coupling a gap in r²SCAN+rVV10 is usually too narrow, so it needn't be nearer the real one than the gap without."], "caution": "The crystal's structure or ground state is in some doubt; see the notes after the results.", "values": {"sites": {"Ag": {"Vzz_1e21_V_per_m2": 2.05, "asymmetry": 0.3}, "Sr": {"Vzz_1e21_V_per_m2": -1.6, "asymmetry": 0.34, "isotope": "87Sr", "quadrupole_coupling_size_MHz": 11.8, "highest_NQR_line_MHz": 1.94}, "Sc": {"Vzz_1e21_V_per_m2": 1.32, "asymmetry": 0.53, "Vzz_axis": "at 72° to its shortest bond (to Te)", "isotope": "45Sc", "quadrupole_coupling_size_MHz": 7.01, "highest_NQR_line_MHz": 1.46}, "Te1": {"Vzz_1e21_V_per_m2": 5.57, "asymmetry": 0.39}, "Te2": {"Vzz_1e21_V_per_m2": 10.8, "asymmetry": 0.55}}}, "structure": {"cell": {"a": 4.32, "b": 14.438, "c": 11.081}, "sites": [["Ag", "4c", 0, 0.4674, 0.25], ["Sr", "4c", 0, 0.7618, 0.25], ["Sc", "4a", 0, 0, 0], ["Te", "4c", 0, 0.0861, 0.25], ["Te", "8f", 0, 0.3611, 0.0456]], "relaxed_in": "r²SCAN+rVV10", "starting_structure": "a calculated one from the Open Quantum Materials Database"}, "ground_state": {"method": "r²SCAN+rVV10", "program": "dft", "energy_above_hull_meV_per_atom": 36, "magnetic_order": "none"}, "notes_on_the_results": {"notes": ["The remaining notes are on the crystal's structure and ground state.", "The crystal's relaxation began in space group Pnma with 24 atoms in the primitive cell, and ended within 0.03 Å of the higher symmetry of space group Cmcm.", "The crystal lies 36 meV per atom above another structure of this formula, one from OQMD in space group Pnma."]}, "run_times": {"this_property": ["r²SCAN+rVV10 single point with electric field gradients (12 atoms, 120 k-points): 50 s on 4 vCPUs (Intel Xeon)."]}}